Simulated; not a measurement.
{"material": "amorphous Sb₂₇Ge₁₇Te₅₀Se₆", "nominal_atomic_percent": {"Ge": 17.0, "Sb": 27.0, "Se": 6.0, "Te": 50.0}, "how_its_cells_were_made": "A learned potential (a NEP) cooled 6 melts of about 100 atoms (starting temperature 1200 K) at 0.7 to 6.3 K/ps, under 0.3 GPa, and another, PET-MAD, annealed them. VASP, in r²SCAN+rVV10 without spin, then relaxed each glass's atoms and volume at 0 K. The melts were cooled under a load, which was chosen to bring six trial glasses near their measured densities. So fast a quench leaves more disorder than a real glass has, and the composition may really crystallise or unmix.", "cells": 6, "density": {"method": "The volume that VASP's r²SCAN+rVV10 gave after the learned potential's quench.", "known_error": "It was about 4% under the measured density in 32 chalcogenide glasses and films.", "g_per_cm3": 5.62}, "thermal_conductivity": {"method": "Calculated by the harmonic theory of Allen and Feldman, in r²SCAN+rVV10 without spin, by our plane-wave PAW DFT code. That relaxed each cell's atoms again at its volume, to 0.003 eV/Å, and found its force constants by perturbation theory, at 300 eV and Γ. They were interpolated to 4×4×4 wavevectors, with the long-ranged forces of the Born charges. Those forces are left out in cells 1, 2 and 3, and the levels there are smeared by 0.05 eV. A mode's diffusivity sums its couplings to the others by the heat flux, and we gave that sum's delta function a Gaussian's standard deviation of 0.27 to 0.29 meV, which is four spacings of the lower half of the modes. The modes have Bose–Einstein statistics, and the structure is frozen at every temperature. Anharmonicity, the long free paths of sound waves, any electrons' heat and a film's interfaces are left out.", "known_error": "It usually reads low, and it failed its check on changes. For about 35 chalcogenide glasses and films at room temperature, it gave a median of about 0.75 of the measured value, and 0.6 to 1.15 for eight in ten. Most bulk selenides read about 0.7, as did Ge₂Sb₂Te₅, the best-measured film, while one laboratory's films and two Te-rich glasses mostly read high. It followed the changes among bulk Ge–Ga–Se glasses, but among like tellurides it did worse than assuming none. Other temperatures are unchecked, and many such glasses soften or crystallise below 600 K.", "numerical_tests": "In tests on about ten chalcogenide cells, another k-point moved the value at 300 K by up to 4%, and the recommended 500 eV by about 1% at most. Leaving out the Born charges' forces lowered it by 2 to 6%. VASP's force constants, with our own sum, gave 7% more in one cell. Twice the atoms moved GeSe₂'s by −1 ± 3%.", "cautions": ["Some of these results are doubtful; see the notes after them."], "at_300_k_w_per_m_k": 0.146, "its_standard_error_over_the_cells": 0.002, "by_cell_at_300_k_w_per_m_k": {"1": 0.149, "2": 0.142, "3": 0.148, "4": 0.136, "5": 0.148, "6": 0.152}, "thermal_diffusivity_at_300_k_mm2_per_s": 0.122, "by_temperature_w_per_m_k": {"100 K": 0.137, "150 K": 0.142, "200 K": 0.144, "250 K": 0.145, "300 K": 0.146, "400 K": 0.146, "500 K": 0.147, "600 K": 0.147}, "notes_on_the_results": {"cautions": ["In cells 5 and 6, some interpolated modes away from Γ are imaginary, and are left out.", "Cell 1: Its response to a field was very uneven, or off by over 10% by the program's estimate, so it was run again without the field."]}}, "minimum_thermal_conductivity": {"method": "Cahill and Pohl's formula, for comparison, with the speeds of sound from Voigt's averages of VASP's r²SCAN+rVV10 elastic constants. For those a learned potential proposed how the ions follow a strain.", "known_error": "It reads high. For about 35 chalcogenides, the value at 300 K was a median 1.3 times the measured one, and 1.1 to 2.1 for eight in ten. Such cells' Young's moduli average about 14% under the measured ones, so the speeds are probably a little low.", "longitudinal_and_transverse_speeds_km_per_s": [2.25, 1.2], "at_300_k_w_per_m_k": 0.25, "at_high_temperature_w_per_m_k": 0.25}, "thermodynamics": {"method": "Our harmonic sums over the same r²SCAN+rVV10 modes of our DFT code, at constant volume.", "known_error": "They weren't checked against measurements. They leave out anharmonicity, expansion, the glass transition and the configurational entropy.", "heat_capacity_j_per_g_k": {"100 K": 0.179, "150 K": 0.199, "200 K": 0.207, "250 K": 0.211, "300 K": 0.214, "400 K": 0.216, "500 K": 0.217, "600 K": 0.218}, "vibrational_entropy_at_300_k_j_per_k_and_mole_of_atoms": 48.3, "zero_point_energy_mev_per_atom": 18.9}, "vibrations": {"method": "Our sums over the same harmonic r²SCAN+rVV10 modes and Allen–Feldman diffusivities of our DFT code, with the cells pooled. A participation ratio is 1 where all atoms share a mode's energy equally.", "known_error": "They weren't checked against measurements. In four cells of various glasses, VASP's wavenumbers agreed within about 5 cm⁻¹ (root mean square). So small a cell describes the lowest band poorly, and overstates a localised mode's participation ratio.", "columns": ["per cent of the modes", "their mean diffusivity in mm²/s", "per cent of the conductivity at 300 K", "their mean participation ratio at Γ", "per cent of the infrared intensity at Γ, by the Born charges of cells 4, 5 and 6"], "by_wavenumber_per_cm": {"0 to 20": [3.2, 0.476, 13.0, 0.39, 0.9], "20 to 40": [12.0, 0.265, 26.8, 0.49, 4.0], "40 to 60": [15.9, 0.187, 25.0, 0.49, 7.0], "60 to 80": [15.0, 0.133, 16.7, 0.46, 10.6], "80 to 100": [9.8, 0.083, 6.8, 0.31, 11.4], "100 to 120": [5.8, 0.049, 2.3, 0.16, 12.1], "120 to 140": [8.1, 0.048, 3.2, 0.21, 16.9], "140 to 160": [10.4, 0.042, 3.6, 0.22, 14.2], "160 to 180": [9.0, 0.028, 2.0, 0.15, 8.2], "180 to 200": [3.8, 0.009, 0.3, 0.06, 4.8], "200 to 220": [3.4, 0.007, 0.2, 0.05, 5.5], "220 to 240": [2.4, 0.004, 0.1, 0.04, 2.5], "240 to 260": [0.8, 0.002, 0.0, 0.03, 1.4], "260 to 280": [0.2, 0.001, 0.0, 0.03, 0.5], "280 to 300": [0.1, 0.0, 0.0, 0.02, 0.0]}}, "dielectric_response": {"method": "Perturbation theory in r²SCAN+rVV10 by our DFT code, on one shifted k-point, with the ions' part from the harmonic modes at Γ. One soft mode can dominate that part in a cell, so these are medians over cells 4, 5 and 6.", "known_error": "These weren't checked against measurements, and defect levels in a quenched cell's gap can inflate them. In 99 chalcogenide cells the electronic constant was a median 6% above that of a method in VASP, and the static one 9%. In cells 4, 5 and 6, the program warned that the k-points may be too few for this response.", "electronic_dielectric_constant": 16.9, "static_dielectric_constant": 34.4, "mean_born_charges_e": {"Ge": 2.19, "Sb": 3.02, "Se": -2.54, "Te": -2.08}}, "notes_on_the_results": {"remarks": ["5 of the 6 melts showed Bragg peaks at first, and ended amorphous only when cooled again, faster."]}, "run_times": ["r²SCAN+rVV10 relaxation, perturbation theory with a field and Allen–Feldman sums in our DFT code, 4 runs (98 to 102 atoms): 1,173 to 3,085 s each on 16 vCPUs (AMD EPYC).", "r²SCAN+rVV10 relaxation, perturbation theory and Allen–Feldman sums in our DFT code, 3 runs (98 to 102 atoms): 1,067 to 3,255 s each on 16 vCPUs (AMD EPYC)."]}